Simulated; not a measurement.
{"formula": "NbVSb4", "space_group": "Cm", "property": "magnetic ordering temperature, exchange couplings and magnons", "method": {"name": "r²SCAN linear response, with a classical Monte Carlo", "program": "The DFT code and UppASD 6.0.2"}, "notes": ["The spins are turned slightly, with all the electrons free to relax, and the energy is mapped on E = −Σ J e·e over pairs of unit vectors, so a positive J favours parallel spins.", "The model leaves out anisotropy, which can hold a collinear order against a small gain.", "The Curie–Weiss temperature is much rougher than an ordering temperature, and can have the wrong sign where couplings compete.", "A coupling's neighbours are the number of such pairs that an atom of its first site has, on average.", "The values leave out spin–orbit coupling."], "caution": "Some of these results are doubtful; see the notes after them.", "values": {"neel_temperature_K": null, "mean_field_temperature_K": null, "curie_weiss_temperature_K": -149, "model_keeps_the_order": false, "magnon_bandwidth_meV": null, "mean_spins_by_hirshfeld_partitioning_μB": {"V": 0.66}, "chief_couplings": [{"pair": "V–V", "distance_Å": 3.65, "neighbours": 2, "spins": "opposed", "J_meV": -4.88}, {"pair": "V–V", "distance_Å": 5.4, "neighbours": 4, "spins": "half opposed", "J_meV": -3.89}, {"pair": "V–V", "distance_Å": 7.29, "neighbours": 2, "spins": "parallel", "J_meV": 1.03}, {"pair": "V–V", "distance_Å": 7.47, "neighbours": 4, "spins": "half opposed", "J_meV": -1.24}, {"pair": "V–V", "distance_Å": 9.01, "neighbours": 4, "spins": "half opposed", "J_meV": -1.06}, {"pair": "V–V", "distance_Å": 9.01, "neighbours": 4, "spins": "parallel", "J_meV": -0.69}, {"pair": "V–V", "distance_Å": 10.17, "neighbours": 2, "spins": "opposed", "J_meV": -0.92}]}, "structure": {"cell": {"a": 10.166, "b": 3.645, "c": 8.241, "beta": 120.5}, "sites": [["Nb", "2a", 0, 0, 0], ["V", "2a", 0.3013, 0, 0.3797], ["Sb", "2a", 0.2962, 0, 0.7198], ["Sb", "2a", 0.5587, 0, 0.304], ["Sb", "2a", 0.7493, 0, 0.0869], ["Sb", "2a", 0.9929, 0, 0.6412]], "relaxed_in": "r²SCAN", "starting_structure": "a calculated one from the Open Quantum Materials Database"}, "ground_state": {"method": "r²SCAN", "program": "dft", "energy_above_hull_meV_per_atom": 51, "magnetic_order": "antiferromagnetic", "kind_of_order_is_decided_in_this_method": false}, "notes_on_the_results": {"notes": ["The state that began with all its spins parallel has lost its moments, and lies 1.0 meV per spin above this order in r²SCAN, which is far less than parallel spins do in the model. So its spins don't follow the model, and none of these values can be relied on.", "In this calculation it is a metal. The spins of V are given the atoms' own moments, by Hirshfeld's partitioning, since the DFT code's figure for the moment that turns with each is much smaller, or of the other sign. The magnons depend on that choice, and are rough.", "All of one atom's couplings add up to: V +11.2 meV. In such a sum each counts as positive where it favours this order. The model fades them out between 12 and 24 Å, and each sum is of the faded ones, though the chief couplings are given whole. In the model, parallel spins lie 25 meV per spin above this order, with the structure held.", "Cooled in UppASD, the model ends in another collinear order, 2.5 meV per spin below this order. That gain is 30.3% of the cooled state's energy. In that state the V–V pairs at 9.01 Å that are parallel in this order have a mean cosine of −1.00, and the V–V pairs at 9.01 Å that are opposed in this order have a mean cosine of +1.00.", "In a classical Monte Carlo (UppASD) the cooled state orders at 36 K, against 63 K in mean field. Since that state isn't the collinear order that was calculated, neither of its temperatures is given as a value. Couplings from small turns may not hold so far from the calculated order, so they suggest only that turning some spins would lower it. Moments this small change their size as they turn, which the model leaves out, so the temperatures may be wrong by a factor of two or more.", "The response is on a k-mesh of 378 points, with a smearing of 0.1 eV.", "A metal's distant couplings converge slowly. In our test on 142 metals of up to 16 atoms, by the force theorem, a k-mesh 1.5 times as fine, with the couplings faded out by 36 Å, changed the mean-field temperature by a median 1%. It changed those stiffnesses and magnon speeds that we would give as values by a median 3%, and one in ten by over 14%, and it reversed the order's stability against small turns in 9 of the metals.", "The remaining notes are on the crystal's structure and ground state.", "The magnetic order is undecided, since the lowest states are too close to rank with confidence. Only some starts reach its moments, and DFT often gives such a metal moments that the real one lacks, so this one's may not be real."]}, "run_times": {"this_property": ["r²SCAN single point (12 atoms, 60 k-points, spin-polarised, light settings): 11 s on 16 vCPUs (AMD EPYC).", "r²SCAN single point with exchange couplings (12 atoms, 378 k-points, spin-polarised): 12 min on 60 vCPUs (Intel Xeon).", "UppASD, classical Heisenberg Monte Carlo temperature scan with the model's ground state (2 spins and 444 couplings per cell, supercells of some thousands of spins): 5.7 min on 2 vCPUs (Intel Xeon).", "Together these used 12 vCPU-hours."]}}